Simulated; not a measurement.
{"material": "amorphous SiO₂/largely crystalline HfO₂ with an oxide layer of 50% B and 50% Bi", "family": "dipole layers between amorphous silica and largely crystalline hafnia", "design": {"dopant": "Bi", "codopant": "B", "share": 50}, "added_cations_1e14_per_cm2": {"B": 3.63, "Bi": 3.63}, "method": "Learned potentials made this structure. NEP89 quenched the two films, and PET-MAD relaxed them, and then, with every mass set to 25 u, melted the middle of the stack at 5000 K, held it at 3200 K for 4.5 ps, cooled it to 1400 K in 9 ps and then to 100 K, and relaxed it. r²SCAN at 500 eV (PAW, Γ point, dipole correction) then relaxed it for up to 12 steps, towards 0.12 eV/Å. Atoms tagged 0 stayed where the potentials put them, and those tagged 2 moved as one body. The undoped stacks' and crystalline oxides' values were calculated beforehand in the DFT code, with the same PAW files. A threshold shift is the vacuum step of a blank, which is the same stack with a layer of HfO₂, less this stack's.", "check_against_measurements": "This method missed its check: for six elements, differences between mean shifts were 0.32 V off, where 0.25 was allowed and predicting no change gives 0.44. That supports a large change's direction, and not its size. The other quantities are unchecked. No measured shift was compared for B. No measured shift was compared for Bi.", "limits": "There is no silicon channel, gate metal or fixed charge, and the layer was put at the interface by hand. The potentials have no explicit long-range electrostatics. PET-MAD's energies favour large dipoles more than r²SCAN's do, so it probably exaggerates differences between layers. The slab's free faces can set its gap. The melt's height is fixed by an assumed volume for each oxide, which the added thickness mostly repeats.", "note": "This is one small glass. Its step scatters from glass to glass by 0.6 to 1.2 V, depending on the layer, so only the mean of many is a prediction. A state's shares are as the DFT code divides it among the atoms, and another division would give other shares.", "zero_of_the_shifts": "The blank only adds HfO₂ to HfO₂, which should shift nothing, yet its vacuum step lies 0.26 ± 0.05 V from that of the stack with no layer, for an unknown cause. So the zero of these shifts is unsure by about that much, and those from the blank were mostly more negative than the measured ones.", "threshold_shift_of_all_cells_V": {"mean": -0.601, "standard_error": 0.066, "cells": 128, "mean_from_the_stack_with_no_layer": -0.336}, "r2SCAN": {"vacuum_step_hafnia_less_silica_eV": -0.243, "slab_gap_eV": 3.083, "highest_filled_state_shares": {"O": 0.95, "Si": 0.0, "Hf": 0.04, "B": 0.0, "Bi": 0.0}, "lowest_empty_state_shares": {"O": 0.44, "Si": 0.02, "Hf": 0.01, "B": 0.03, "Bi": 0.5}, "threshold_shift_V": -0.725, "largest_force_left_eV_per_angstrom": 0.14, "dopants": {"B": {"effective_coordination_number": 2.96, "oxygen_bond_angstrom": 1.381, "share_of_its_oxygens_on_Si": 0.08, "share_of_its_oxygens_on_Hf": 0.58}, "Bi": {"effective_coordination_number": 3.55, "oxygen_bond_angstrom": 2.206, "share_of_its_oxygens_on_Si": 0.33, "share_of_its_oxygens_on_Hf": 0.47}}, "Si_O_Si_bridges": 45, "oxygens_on_one_Si": 6, "O_O_bonds": 0}, "structure_from_the_learned_potentials": {"cell_angstrom": [10.5, 10.5, 29.0], "elements": "O O O Si O O Si O O Si Si Si O O Si Si O Si O Si O Si Si Si O O Si O Si O O O Si Si O O Si O O Si O O Si O O O O O O O O O O Si O Si Si O O Si O O O O O O O O Si O O O O Hf Hf O O O O O O O O Hf Hf O O Hf O O O Hf O O O O Hf Hf O O O O Hf O Hf O O O Hf O Hf Hf O O O O O Hf Hf Hf O O O Hf Hf O O Hf O Hf O O O Hf O Hf O O O O Hf O Hf O O O O O O B O O Bi O Bi Bi O B O O B Bi B O", "tags": "01101111001111000100001000001101110101111011110100001100111001111000101021211221222121121211111111222211122221221211122112212211122222112112221111111111111111111111", "positions_angstrom": [[9.99, 1.163, 5.288], [7.522, 3.839, 12.928], [3.341, 7.628, 10.875], [6.334, 0.602, 7.077], [10.265, 8.323, 9.263], [10.159, 5.928, 12.662], [7.356, 3.3, 11.399], [0.162, 8.374, 11.896], [8.33, 4.993, 7.78], [7.31, 4.896, 9.044], [1.287, 2.688, 8.594], [5.633, 9.514, 9.272], [9.578, 10.404, 10.657], [10.446, 1.728, 12.244], [10.016, 8.405, 7.668], [2.273, 7.023, 6.898], [2.165, 5.665, 5.999], [9.523, 7.421, 12.643], [5.89, 4.426, 8.364], [10.462, 2.546, 6.077], [2.137, 4.033, 8.069], [7.879, 7.685, 5.854], [4.989, 4.838, 11.705], [8.198, 4.75, 6.163], [9.816, 9.944, 7.167], [5.176, 10.099, 6.525], [4.969, 8.501, 6.747], [7.59, 0.715, 6.059], [6.323, 3.668, 14.058], [7.096, 6.414, 9.583], [8.616, 7.689, 7.292], [5.795, 3.581, 11.023], [1.16, 5.448, 12.238], [0.197, 9.25, 10.501], [2.608, 6.528, 8.422], [8.104, 4.096, 10.207], [9.007, 10.452, 5.842], [2.237, 6.184, 13.221], [3.75, 5.08, 10.681], [9.104, 0.897, 11.844], [2.514, 1.545, 11.318], [3.49, 7.952, 6.303], [6.806, 7.222, 10.935], [8.131, 7.471, 11.829], [0.711, 2.988, 10.068], [7.857, 1.778, 11.287], [8.546, 9.016, 5.09], [1.398, 3.838, 12.46], [6.987, 0.029, 8.442], [0.841, 7.789, 6.947], [8.214, 6.169, 5.32], [1.482, 3.083, 5.716], [6.279, 8.744, 10.558], [1.18, 2.51, 11.542], [6.249, 7.796, 6.009], [5.566, 3.624, 6.965], [2.804, 6.322, 10.06], [6.443, 4.498, 15.434], [2.346, 1.43, 8.718], [2.477, 4.132, 6.484], [10.492, 2.224, 7.659], [4.942, 4.298, 13.279], [4.332, 10.458, 9.777], [1.698, 9.844, 10.257], [5.786, 6.283, 11.796], [5.664, 2.043, 7.277], [4.088, 3.887, 6.336], [4.992, 8.235, 8.336], [2.79, 0.541, 10.009], [6.736, 4.058, 5.916], [1.349, 5.879, 10.679], [9.41, 3.754, 5.733], [3.562, 0.385, 21.896], [9.132, 0.17, 19.675], [2.15, 5.642, 22.381], [1.968, 2.24, 16.617], [10.028, 8.882, 19.499], [8.771, 2.143, 23.86], [8.773, 9.139, 23.861], [5.057, 5.92, 19.678], [1.035, 0.392, 22.095], [6.286, 3.894, 22.096], [0.713, 9.143, 23.907], [8.007, 5.411, 16.637], [10.066, 0.392, 23.488], [2.478, 9.256, 20.298], [4.52, 7.818, 14.515], [2.151, 9.142, 22.381], [5.264, 0.555, 18.221], [8.772, 5.644, 23.863], [7.94, 9.449, 15.528], [1.218, 2.133, 18.739], [10.145, 5.534, 20.008], [2.124, 7.242, 18.25], [10.371, 3.626, 17.968], [6.926, 7.109, 18.586], [3.37, 7.534, 19.747], [9.019, 3.787, 19.74], [8.814, 7.386, 21.903], [3.521, 9.14, 23.854], [8.814, 0.387, 21.904], [0.712, 2.143, 23.908], [8.941, 7.284, 19.653], [4.946, 2.245, 20.064], [3.89, 4.03, 19.802], [6.287, 0.394, 22.095], [3.561, 3.889, 21.897], [1.033, 3.892, 22.093], [4.814, 7.392, 23.482], [6.217, 2.071, 14.409], [7.402, 9.143, 22.388], [2.149, 2.143, 22.38], [4.855, 8.962, 19.522], [5.96, 2.142, 23.909], [2.45, 2.0, 20.307], [9.263, 8.011, 14.126], [10.142, 2.103, 20.05], [4.814, 0.391, 23.481], [10.066, 3.891, 23.487], [0.281, 3.482, 15.996], [7.663, 7.098, 15.638], [1.036, 7.391, 22.094], [6.287, 7.394, 22.097], [6.368, 2.232, 18.617], [4.814, 3.892, 23.482], [5.961, 5.642, 23.91], [8.528, 0.124, 13.127], [6.348, 9.319, 18.25], [7.591, 2.265, 20.231], [7.401, 2.143, 22.387], [3.519, 2.14, 23.851], [3.521, 5.643, 23.852], [0.714, 5.641, 23.907], [10.066, 7.391, 23.486], [4.537, 6.557, 16.614], [1.058, 5.623, 18.391], [3.563, 7.388, 21.896], [2.677, 0.664, 18.113], [7.7, 3.86, 18.122], [8.811, 3.89, 21.904], [7.402, 5.643, 22.389], [5.961, 9.144, 23.908], [3.827, 0.365, 19.767], [2.298, 3.943, 18.641], [4.916, 3.713, 17.978], [2.112, 10.458, 15.872], [9.475, 6.388, 17.802], [9.274, 4.597, 15.476], [5.412, 8.73, 16.56], [2.368, 0.916, 16.768], [7.718, 0.459, 18.24], [10.469, 0.613, 18.052], [3.019, 8.081, 12.98], [10.079, 1.722, 15.403], [6.704, 0.006, 14.103], [10.43, 10.316, 16.073], [7.601, 9.137, 20.132], [4.811, 7.701, 15.874], [7.417, 5.591, 20.24], [2.482, 5.7, 20.284], [8.266, 8.151, 15.103], [3.937, 4.615, 16.184], [6.388, 6.195, 19.487], [1.617, 5.025, 16.39]]}, "structure_after_r2SCAN": {"cell_angstrom": [10.5, 10.5, 29.0], "elements": "O O O Si O O Si O O Si Si Si O O Si Si O Si O Si O Si Si Si O O Si O Si O O O Si Si O O Si O O Si O O Si O O O O O O O O O O Si O Si Si O O Si O O O O O O O O Si O O O O Hf Hf O O O O O O O O Hf Hf O O Hf O O O Hf O O O O Hf Hf O O O O Hf O Hf O O O Hf O Hf Hf O O O O O Hf Hf Hf O O O Hf Hf O O Hf O Hf O O O Hf O Hf O O O O Hf O Hf O O O O O O B O O Bi O Bi Bi O B O O B Bi B O", "tags": "01101111001111000100001000001101110101111011110100001100111001111000101021211221222121121211111111222211122221221211122112212211122222112112221111111111111111111111", "positions_angstrom": [[9.99, 1.163, 5.288], [7.404, 3.64, 12.811], [3.353, 7.621, 10.776], [6.334, 0.602, 7.077], [10.304, 8.285, 9.241], [10.233, 5.974, 12.642], [7.305, 3.197, 11.264], [0.154, 8.384, 11.84], [8.33, 4.993, 7.78], [7.31, 4.896, 9.044], [1.289, 2.693, 8.593], [5.635, 9.5, 9.285], [9.539, 10.36, 10.548], [10.404, 1.639, 12.137], [10.016, 8.405, 7.668], [2.273, 7.023, 6.898], [2.165, 5.665, 5.999], [9.528, 7.433, 12.605], [5.89, 4.426, 8.364], [10.462, 2.546, 6.077], [2.137, 4.033, 8.069], [7.879, 7.685, 5.854], [4.963, 4.74, 11.533], [8.198, 4.75, 6.163], [9.816, 9.944, 7.167], [5.176, 10.099, 6.525], [4.969, 8.501, 6.747], [7.59, 0.715, 6.059], [6.162, 3.555, 13.885], [7.115, 6.429, 9.534], [8.616, 7.689, 7.292], [5.764, 3.484, 10.83], [1.198, 5.444, 12.189], [0.193, 9.252, 10.455], [2.608, 6.528, 8.422], [8.111, 4.102, 10.197], [9.007, 10.452, 5.842], [2.388, 6.14, 13.044], [3.741, 5.029, 10.519], [9.031, 0.827, 11.75], [2.511, 1.567, 11.309], [3.49, 7.952, 6.303], [6.8, 7.177, 10.919], [8.133, 7.414, 11.802], [0.722, 3.01, 10.062], [7.834, 1.7, 11.078], [8.546, 9.016, 5.09], [1.269, 3.812, 12.504], [6.987, 0.029, 8.442], [0.841, 7.789, 6.947], [8.214, 6.169, 5.32], [1.482, 3.083, 5.716], [6.263, 8.707, 10.562], [1.139, 2.479, 11.532], [6.249, 7.796, 6.009], [5.566, 3.624, 6.965], [2.803, 6.297, 10.018], [6.253, 4.615, 15.066], [2.346, 1.434, 8.707], [2.477, 4.132, 6.484], [10.492, 2.224, 7.659], [4.788, 4.103, 13.04], [4.335, 10.46, 9.791], [1.696, 9.861, 10.254], [5.806, 6.142, 11.694], [5.664, 2.043, 7.277], [4.088, 3.887, 6.336], [4.992, 8.235, 8.336], [2.794, 0.559, 10.005], [6.736, 4.058, 5.916], [1.353, 5.832, 10.624], [9.41, 3.754, 5.733], [3.488, 0.735, 21.076], [9.097, 0.562, 18.901], [2.076, 5.992, 21.561], [1.801, 2.611, 15.702], [9.947, 9.244, 18.768], [8.696, 2.493, 23.041], [8.698, 9.489, 23.042], [4.962, 6.274, 18.89], [0.961, 0.742, 21.276], [6.212, 4.243, 21.276], [0.639, 9.493, 23.088], [7.771, 5.712, 16.028], [9.992, 0.741, 22.668], [2.412, 9.61, 19.461], [4.661, 8.101, 13.747], [2.077, 9.492, 21.562], [5.237, 0.862, 17.434], [8.697, 5.993, 23.043], [7.864, 9.499, 15.422], [1.157, 2.516, 17.869], [10.058, 5.905, 19.192], [2.022, 7.606, 17.438], [10.311, 3.992, 17.198], [6.812, 7.433, 17.748], [3.29, 7.867, 18.927], [8.993, 4.112, 18.983], [8.74, 7.736, 21.084], [3.447, 9.489, 23.034], [8.74, 0.737, 21.085], [0.638, 2.493, 23.089], [8.858, 7.645, 18.866], [4.9, 2.52, 19.312], [3.795, 4.323, 19.007], [6.213, 0.744, 21.276], [3.487, 4.239, 21.078], [0.959, 4.242, 21.273], [4.74, 7.742, 22.663], [6.017, 2.021, 14.413], [7.328, 9.493, 21.569], [2.075, 2.493, 21.561], [4.771, 9.279, 18.668], [5.886, 2.492, 23.089], [2.406, 2.452, 19.435], [9.323, 8.112, 14.061], [10.143, 2.458, 19.264], [4.74, 0.741, 22.662], [9.992, 4.241, 22.667], [0.072, 3.862, 15.163], [7.248, 7.279, 14.858], [0.962, 7.741, 21.275], [6.213, 7.743, 21.278], [6.3, 2.558, 17.863], [4.74, 4.241, 22.662], [5.887, 5.991, 23.09], [8.413, 0.09, 13.021], [6.374, 9.669, 17.499], [7.578, 2.561, 19.449], [7.327, 2.493, 21.568], [3.445, 2.49, 23.032], [3.447, 5.993, 23.033], [0.64, 5.991, 23.088], [9.992, 7.741, 22.667], [4.368, 6.938, 15.881], [0.927, 6.012, 17.545], [3.489, 7.737, 21.076], [2.662, 1.113, 17.21], [7.646, 4.185, 17.449], [8.737, 4.24, 21.085], [7.327, 5.992, 21.57], [5.886, 9.494, 23.089], [3.757, 0.687, 18.917], [2.339, 4.364, 17.622], [4.884, 4.027, 17.29], [1.975, 10.815, 15.008], [9.346, 6.799, 16.996], [9.005, 4.932, 14.828], [5.306, 9.142, 15.753], [2.254, 1.296, 15.872], [7.691, 0.831, 17.469], [10.461, 0.928, 17.309], [2.828, 8.181, 12.748], [9.761, 2.1, 14.825], [6.409, -0.06, 13.954], [10.24, 10.674, 15.311], [7.51, 9.472, 19.313], [4.787, 8.007, 15.146], [7.325, 5.994, 19.446], [2.385, 6.002, 19.45], [8.145, 8.262, 14.81], [3.657, 4.936, 15.585], [6.282, 6.557, 18.698], [1.337, 5.461, 15.555]]}, "run_times": ["melt and quench of 2 cells with the learned potential PET-MAD, 64 runs (164 atoms): 2,165 to 8,249 s each on 4 vCPUs (AMD EPYC, Intel Xeon).", "r²SCAN relaxation, 128 runs (164 atoms): 113 to 926 s each on 16 vCPUs (AMD EPYC, Intel Xeon).", "HSE06 single point, 4 runs (164 atoms): 850 to 1,168 s each on 16 vCPUs (Intel Xeon)."]}